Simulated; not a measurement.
{"formula": "Tl4CdI6", "space_group": "P4/mnc", "property": "relaxed structure and ground state", "method": {"name": "r²SCAN+D3", "program": "dft", "in_general": "The crystal is relaxed with density functional theory in a plane-wave PAW code, using r²SCAN+D3, with spin. That is r²SCAN, a meta-GGA functional, with the D3(BJ) correction for dispersion forces. DFT starts from a learned potential's guess (PET-MAD or PET-OMat) where that lies near the starting structure, and from the starting structure too where the guess goes far. A few collinear magnetic orders are tried wherever a moment survives, and the relaxation keeps the starting symmetry unless such an order lowers it. All this is at 0 K, for perfectly ordered crystals, without zero-point energy, spin–orbit coupling or a Hubbard U. D3 adds an attraction between pairs of atoms, whose strength goes by their elements and their numbers of neighbours. It is used with Becke–Johnson damping and without its three-body term. D4 has one, but its pair terms differ too, since they depend on charges and have other fitted numbers. In the binding between layers, chains or molecules, that difference outweighed the triples in about half of 38 crystals that we compared. For some elements the pairs' strength can change abruptly with the number of neighbours, which put steps of up to 75 meV per atom in the energies of their measured crystals as we scaled the cells. Such steps turned up with Cr, Mn, Fe, Co, Ni, Ge, Mo, Tc, Ru, Pd, In, Sn, W, Re, Tl and Pb, though seldom with some of them.", "caveats": ["Spin–orbit coupling, which is left out, may narrow this gap. In our tests on 202 insulators with thallium, pooled over methods from PBE and r²SCAN to hybrids and G₀W₀, it took 0.15 eV off the gap in the median, and up to 1.0."]}, "notes": ["The dispersion term of r²SCAN+D3 can change abruptly with an atom's number of neighbours. As we scaled measured crystals' cells, this put steps of up to 6 meV per atom in the energies of some with Tl. We didn't check this crystal or its elements' references for such a step. One could make its cell and energy wrong."], "structure": {"cell": {"a": 9.151, "c": 9.739}, "sites": [["Tl", "8g", 0.147, 0.647, 0.25], ["Cd", "2a", 0, 0, 0], ["I", "4e", 0, 0, 0.2926], ["I", "8h", 0.1405, 0.3115, 0]], "relaxed_in": "r²SCAN+D3", "starting_structure": "a measured one from the Crystallography Open Database", "before_relaxation": {"space_group": "P4/mnc", "cell": {"a": 9.229, "c": 9.605}, "sites": [["Tl", "8g", 0.1466, 0.6466, 0.25], ["Cd", "2a", 0, 0, 0], ["I", "4e", 0, 0, 0.289], ["I", "8h", 0.1411, 0.3157, 0]]}}, "values": {"volume_Å3_per_atom": 37.07, "density_g_per_cm3": 6.89, "formation_energy_eV_per_atom": -0.745, "band_gap_eV": 2.4, "least_direct_gap_eV": 2.4, "magnetic_order": "none"}, "measured": ["Measured at an unlisted temperature: a = 9.229 Å and c = 9.605 Å (Wang et al., Crystal Growth & Design, 2014; COD 4510234). The relaxed volume is 0.3% smaller. In the measured cell, the relaxed fractional coordinates put every atom within 0.04 Å of its measured place."], "notes_on_the_results": {"notes": ["Relaxed Tl₄CdI₆: space group P4/mnc, 22 atoms in the primitive cell, 37.07 Å³ per atom, 6.89 g/cm³", "Neighbours: Tl has 8 I at 3.46 to 3.92 Å and 1 Tl at 3.81 Å. Cd has 6 I (2 at 2.85 and 4 at 3.13 Å) [CdI₆ octahedron]. I1 has 1 Cd at 2.85 Å and 4 Tl at 3.52 Å. I2 has 1 Cd at 3.13 Å and 6 Tl (2 at 3.46, 2 at 3.60 and 2 at 3.92 Å).", "Formation energy: −0.745 eV per atom, from hcp Tl (space group P6_3/mmc), hcp Cd (space group P6_3/mmc) and solid I₂ (space group Cmce).", "Magnetism: no moments survive from a start with parallel spins.", "Band gap (r²SCAN+D3): 2.40 eV, direct, at Γ. Spin–orbit coupling, which is left out, may narrow this gap. In our tests on 202 insulators with thallium, pooled over methods from PBE and r²SCAN to hybrids and G₀W₀, it took 0.15 eV off the gap in the median, and up to 1.0."]}, "run_times": {"this_calculation": ["r²SCAN+D3 single point (22 atoms, 3×3×3 k-mesh, spin-polarised): 57 s on 4 vCPUs (AMD EPYC).", "r²SCAN+D3 relaxation, 2 runs (22 atoms): 12 s (3×3×3 k-mesh, 7 steps) and 34 s (54 k-points, 2 steps) on 16 vCPUs.", "r²SCAN+D3 single point with band energies (22 atoms, 3×3×3 k-mesh, bands at 52 k-points): 20 s on 16 vCPUs (AMD EPYC).", "r²SCAN+D3 single point with band energies (22 atoms, 3×3×3 k-mesh, bands at 5 k-points): 27 s on 4 vCPUs (AMD EPYC).", "s-dftd3, D3 dispersion energies at several volumes (22 atoms): 1 s on 4 vCPUs (Intel Xeon).", "Together these used 23 vCPU-minutes."]}}